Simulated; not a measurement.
{"formula": "CuMg31O32", "space_group": "Pm-3m", "property": "band gap and magnetic moments under pressure", "method": {"name": "r²SCAN, from cells of slightly less and more volume with the shape and atoms relaxed, at 0 K", "program": "dft", "known_error": "In our tests of r²SCAN on nine mostly stiff crystals without moments, the gap's dE/d ln V was on average 1.0 eV from the measured one and its dE/dP 7 meV per GPa, though a soft crystal's error per GPa can be many times that, and those tests say nothing of a magnet's slopes."}, "notes": ["The remaining notes are on the crystal's structure and ground state.", "r²SCAN can choose the wrong magnetic order, or give one to a crystal that really has none."], "caution": "Some of these results are doubtful; see the notes after them.", "values": {"gap_slope_with_pressure_meV_per_GPa": -2.9, "gap_slope_with_log_volume_eV": 0.48, "least_direct_gap_slope_with_log_volume_eV": null, "log_moment_slope_with_log_volume": null, "hydrostatic_bulk_modulus_GPa": 167}, "structure": {"cell": {"a": 8.411}, "sites": [["Cu", "1a", 0, 0, 0], ["Mg", "1b", 0.5, 0.5, 0.5], ["Mg", "3c", 0, 0.5, 0.5], ["Mg", "3d", 0.5, 0, 0], ["Mg", "12i", 0, 0.2495, 0.2495], ["Mg", "12j", 0.5, 0.2499, 0.2499], ["O", "6e", 0.2522, 0, 0], ["O", "6f", 0.25, 0.5, 0.5], ["O", "8g", 0.2497, 0.2497, 0.2497], ["O", "12h", 0.2499, 0.5, 0]], "relaxed_in": "r²SCAN", "starting_structure": "a guess, made by putting other elements into another crystal's structure, and relaxing or resizing it with learned potentials"}, "ground_state": {"method": "r²SCAN", "program": "dft", "energy_above_hull_meV_per_atom": 9, "band_gap_eV": 0.77, "magnetic_order": "ferromagnetic", "kind_of_order_is_decided_in_this_method": false}, "notes_on_the_results": {"notes": ["With 2% less and more volume (steps of 0.02 in ln V), and the shape and atoms relaxed, in the same magnetic order, the pressure changes by +3.48 and −3.21 GPa, which is a bulk modulus of 167 GPa.", "The r²SCAN gap changes by −10 meV when squeezed and by +9 meV when stretched, so dE/d ln V is 0.48 eV and dE/dP is −2.9 meV per GPa.", "The least direct gap is given no slope, since the cell folds the bands of a smaller one.", "The moments are too weak for a slope, at 0.017 μB per atom. From the squeezed cell to the stretched one, the integral of the spin density's size is 0.017, 0.017 and 0.017 μB per atom.", "A slope of under 1 eV in the volume is within the method's error, so even its sign is unsure.", "The remaining notes are on the crystal's structure and ground state.", "The magnetic order is undecided, since the lowest states are too close to rank with confidence. The spins lie 8.4 Å or more apart and hardly couple, so they would be paramagnetic at all but the lowest temperatures.", "A distortion to a lower symmetry strains the crystal by up to 0.4% and shifts atoms by up to 0.08 Å, which is averaged out in the structure that is given.", "Without a U, the gap in r²SCAN of a compound with moments on an open d shell can be several times too narrow."]}, "run_times": {"this_property": ["r²SCAN relaxation in a fixed cell, 5 runs (64 atoms, 5×5×5 k-mesh, spin-polarised): from 56 s (1 step) to 2.5 min (4 steps) on 16 vCPUs (AMD EPYC), summing to 7.3 min.", "r²SCAN single point with band energies, 3 runs (64 atoms, 5×5×5 k-mesh, spin-polarised): from 62 s (bands at 27 k-points) to 76 s (bands at 26 k-points) on 16 vCPUs (AMD EPYC), summing to 3.5 min.", "Together these used 2.9 vCPU-hours."]}}